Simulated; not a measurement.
{"formula": "LaPt3Si2", "space_group": "C2/m", "property": "Bader charges", "method": {"name": "r²SCAN, with Bader's analysis of the density", "program": "our DFT code", "known_error": "In our tests on over 100 crystals, our DFT code's and VASP's mean charges of an element differed by 0.01 e in the median, and by about 0.3 e at most, in perchlorates, where our DFT code's match a calculation with all the electrons."}, "notes": ["Sites are numbered by element in the order of the structure's list, and are given only where an element's atoms differ by 0.05 e or more.", "A Bader charge is not an oxidation state: in a salt it's usually smaller, and in an alloy it also counts how the atoms share the space.", "Our own script averages the atoms' charges, and gives any maximum of the density on a bond between two like atoms of a non-metal or metalloid to those atoms.", "Electrons between the atoms, as in an electride, count as an atom's unless the density has a maximum there.", "The values leave out spin–orbit coupling."], "values": {"mean_charges_e": {"La": 1.66, "Pt": -1.17, "Si": 0.92}, "charges_of_unlike_sites_e": {"Pt1": -1.11, "Pt2": -0.99, "Pt3": -1.4, "Si1": 1.11, "Si2": 0.73}, "mean_basin_volumes_Å3": {"La": 20.5, "Pt": 21.5, "Si": 11.8}}, "structure": {"cell": {"a": 15.065, "b": 4.113, "c": 7.631, "beta": 113.32}, "sites": [["La", "4i", 0.1577, 0, 0.0816], ["Pt", "4i", 0.0296, 0, 0.3403], ["Pt", "4i", 0.3213, 0, 0.5801], ["Pt", "4i", 0.3829, 0, 0.2724], ["Si", "4i", 0.1738, 0, 0.6356], ["Si", "4i", 0.4859, 0, 0.8318]], "relaxed_in": "r²SCAN", "starting_structure": "a calculated one from the Alexandria database"}, "ground_state": {"method": "r²SCAN", "program": "our DFT code", "energy_above_hull_meV_per_atom": 90, "magnetic_order": "none"}, "run_times": {"this_property": ["Our DFT code, r²SCAN single point with Bader charges (12 atoms, 432 k-points): 29 s on 16 vCPUs (AMD EPYC)."]}}